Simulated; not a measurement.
{"formula": "Fr2ZrW3O12", "space_group": "C2", "property": "point defect", "of": {"defect": "interstitial O"}, "method": {"name": "HSE06 supercell at one k-point, with the atoms held where r²SCAN left them after a search in PBEsol, and corrected for its size", "program": "VASP 6.6.1, with our DFT code for the band gap and the permittivities, and pydefect 0.10.1 for the correction", "known_error": "This sort of defect wasn't checked systematically, but donors' levels deeper than 0.1 eV were 0.3 eV from measured ones on average, and anion vacancies' 0.5 eV."}, "notes": ["Charges from +4 to −2 were calculated, in a supercell of 72 atoms whose images lie 10.5 Å apart. There, at one mean-value k-point, away from Γ, VASP relaxed 24 defect structures with PBEsol, and then, with r²SCAN, the best at each charge that the defect held. A relaxation stops, often at its first step in the second functional, once it is predicted to gain under 4 meV more in the first or 8 meV in the second, and that gain is counted. One that runs out of steps may have up to 50 meV left. The size correction (after Kumagai and Oba) uses a static permittivity of 19 to 26 by axis.", "Only its likeliest places were calculated, so a lower one may have been missed.", "The remaining notes are on the crystal's structure and ground state.", "Nearly all the compounds of Fr from which the hull is built are copies of like elements' compounds, so a missing competing phase is likelier than usual.", "In a wide-gap oxide of Ti, V, Nb, Ta, Mo or W, the gap in r²SCAN is typically 0 to 15% below the measured edge of absorption, by our tests."], "caution": "Some of these results are doubtful; see the notes after them.", "structure": {"cell": {"a": 12.809, "b": 7.478, "c": 7.409, "beta": 124.93}, "sites": [["Fr", "4c", 0.1274, 0, 0.3775], ["Zr", "2a", 0, 0.5262, 0], ["W", "2b", 0, 0.4798, 0.5], ["W", "4c", 0.247, 0.735, 0.9796], ["O", "4c", 0.0617, 0.5257, 0.3288], ["O", "4c", 0.1214, 0.3238, 0.689], ["O", "4c", 0.1275, 0.6922, 0.6924], ["O", "4c", 0.1316, 0.3288, 0.0577], ["O", "4c", 0.1354, 0.718, 0.0659], ["O", "4c", 0.1901, 0.0125, 0.9399]], "relaxed_in": "r²SCAN", "starting_structure": "a guess, made by putting other elements into another crystal's structure, with its cell estimated from like compounds, by learned potentials and a fit to DFT's volumes"}, "values": {"stable_charges": null, "transition_levels": null}, "ground_state": {"method": "r²SCAN", "program": "our DFT code", "energy_above_hull_meV_per_atom": 0, "magnetic_order": "none"}, "notes_on_the_results": {"notes": ["VASP then ran HSE06 on eight of the defect's structures and on the perfect cell, with the atoms held. Those are the states that were stable in r²SCAN or might become so, and the hybrid hasn't tested any other charge. The valence-band top is the perfect cell's highest level, moved by r²SCAN's step from its k-point to the true top, and the gap of 4.4 eV is HSE06's by our DFT code. These values leave out spin–orbit coupling, which narrows the ground state's gap by 0.05 eV.", "Its levels in HSE06 aren't settled, since not every run finished soundly.", "Counting from the valence-band top, the study from r²SCAN's energies, in the same gap, has (+3/+2) at 1.01 eV; (+2/+1) at 1.44 eV; (+1/0) at 1.58 eV; (0/−2) at 2.52 eV.", "These further numbers aren't settled. By HSE06's own states, at +3, +2, +1, 0, −1 and −2, (+3/+2) lies 0.91 eV above the valence-band top, the metastable (−1/−2) lies 1.56 eV above the valence-band top, (+2/+1) lies 1.57 eV above the valence-band top, (+1/0) lies 1.63 eV above the valence-band top and (0/−2) lies 1.70 eV below the conduction-band bottom."]}, "run_times": {"this_property": ["Our DFT code, r²SCAN single point (18 atoms, 3×3×3 k-mesh): 34 s on 4 vCPUs (Intel Xeon).", "Our DFT code, HSE06 single point with band energies (18 atoms, 16 k-points, bands at 2 k-points): 1.7 min on 16 vCPUs (Intel Xeon).", "Our DFT code, r²SCAN single point with band energies (18 atoms, 4×4×4 k-mesh, bands at 4 k-points): 93 s on 4 vCPUs (Intel Xeon).", "Our DFT code, r²SCAN DFPT Γ-point phonons, permittivity and Born charges with their ground state (18 atoms, 3×3×3 k-mesh, 4×4×4 k-mesh for the field's response in a reduced basis): 8.2 min on 16 vCPUs (AMD EPYC).", "pydefect, finite-size charge corrections, 40 runs: 1 to 4 s each on 4 vCPUs, summing to 99 s.", "Its runs, timed or not, include those on the perfect crystal, and the semilocal search for the defect's structures."]}}